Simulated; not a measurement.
{"formula": "BiBO3", "space_group": "P2_1/c", "property": "point defect", "of": {"defect": "Cl on O's site", "site": ["O", "4e", 0.1651, 0.6229, 0.4663]}, "method": {"name": "DD-RSH-CAM supercell at one k-point, with the atoms held where r²SCAN left them after a search in PBEsol, and corrected for its size", "program": "VASP 6.6.1, with our DFT code for the band gap and the permittivities, and pydefect 0.10.1 for the correction", "known_error": "Seventeen donors' levels were 0.19 eV from measured ones on average, but the six deeper than 0.1 eV were 0.4 off and the worst 1.7."}, "notes": ["Only the nearest neighbours are listed, so longer bonds may be left out.", "In our tests on nine oxides of Zn, Cd or main-group metals, DD-RSH-CAM's gap was always wider than the measured one, by 0.7 eV on average. So this gap may be too wide, and levels may lie nearer one edge or both than is given.", "The remaining notes are on the crystal's structure and ground state.", "With spin–orbit coupling a gap in r²SCAN is usually too narrow, so it needn't be nearer the real one than the gap without."], "caution": "Some of these results are doubtful; see the notes after them.", "values": {"host_band_gap_eV": 5.38, "stable_charges": null, "transition_levels": [{"charges": "+1/0", "above_valence_band_eV": 4.2, "below_conduction_band_eV": 1.18}, {"charges": "0/-1", "above_valence_band_eV": null, "below_conduction_band_eV": null}]}, "structure": {"cell": {"a": 6.616, "b": 5.052, "c": 8.321, "beta": 109.25}, "sites": [["Bi", "4e", 0.2414, 0.2395, 0.1237], ["B", "4e", 0.2895, 0.7472, 0.8878], ["O", "4e", 0.1651, 0.6229, 0.4663], ["O", "4e", 0.2614, 0.0223, 0.363], ["O", "4e", 0.4296, 0.615, 0.3281]], "relaxed_in": "r²SCAN", "starting_structure": "a measured one from the Crystallography Open Database"}, "ground_state": {"method": "r²SCAN", "program": "our DFT code", "energy_above_hull_meV_per_atom": 0, "magnetic_order": "none"}, "notes_on_the_results": {"notes": ["Charges from +1 to −1 were calculated, in a supercell of 80 atoms whose images lie 10.1 Å apart. There, at one mean-value k-point, away from Γ, VASP relaxed 13 defect structures with PBEsol, and then, with r²SCAN, the best at each charge that the defect held. A relaxation stops, often at its first step in the second functional, once it is predicted to gain under 4 meV more in the first or 8 meV in the second, and that gain is counted. One that runs out of steps may have up to 50 meV left. The size correction (after Kumagai and Oba) uses a static permittivity of 12 to 24 by axis. Of three sites it is on the one that is lowest at a charge of +1, by 0.09 and 0.12 eV in PBEsol. Its other charges were started only there, and on another site its levels may differ.", "VASP then ran DD-RSH-CAM on three of the defect's structures and on the perfect cell, with the atoms held. Those are the states that were stable in r²SCAN or might become so, and the hybrid hasn't tested any other charge. The valence-band top is the perfect cell's highest level, moved by r²SCAN's step from its k-point to the true top, and the gap of 5.4 eV is DD-RSH-CAM's by our DFT code. These values leave out spin–orbit coupling, which narrows the ground state's gap by 0.46 eV. DD-RSH-CAM's share of exact exchange falls from 100% at short range to 24% at long range, which is the inverse of the crystal's electronic permittivity, and is half way between at 0.4 Å.", "The study in r²SCAN has these doubts. At a charge of −1, but for the move of the conduction-band bottom to HSE06's, electrons are bound hardly more deeply than in the perfect crystal, if at all, and may lie on the host. So that charge isn't counted. Whether a charge more negative than +1 is stable isn't known, since that turns on an energy that this method can't give. The hybrid ran only on its structures, so a level beside a charge of −1 isn't settled here either.", "As the Fermi level rises through the gap, the defect's charge seems to go from +1 to 0, then −1. (+1/0) lies 4.20 eV above the valence-band top and 1.18 eV below the conduction-band bottom. (0/−1) isn't settled, and came out 4.38 eV above the valence-band top and 1.00 eV below the conduction-band bottom.", "Counting from the valence-band top, the study from r²SCAN's energies, in HSE06's gap of 4.4 eV, has (+1/−1) at 3.45 eV. That puts (+1/−1) 0.98 eV below HSE06's conduction-band bottom. Not all of that study's levels are settled.", "At a charge of +1, it has 1 B at 1.86 Å and 1 Bi at 2.74 Å, where O had 1 B at 1.37 Å and 1 Bi at 2.21 Å, and lies 0.3 Å off the site. At a charge of 0, with one unpaired electron and 79% of the atoms' spin on one Bi, it has 1 B at 1.85 Å, where O had 1 B at 1.37 Å, and lies 1.6 Å off the site. At a charge of −1, it has 1 B at 1.85 Å, where O had 1 B at 1.37 Å, and lies 0.9 Å off the site, and one O atom has moved 1.2 Å away from the defect's site.", "At a charge of −1, DD-RSH-CAM leaves a force of 1.0 eV/Å, net of any in the perfect cell, on an atom, so that state might gain up to some tenths of an eV by relaxing.", "The remaining notes are on the crystal's structure and ground state.", "Without spin–orbit coupling, a wide gap in r²SCAN of an oxide of Bi is typically within about 10% of the measured edge of absorption."]}, "run_times": {"this_property": ["Our DFT code, r²SCAN DFPT permittivity and Born charges with their ground state (20 atoms, 36 k-points, further k-points of its own for the field's response): 17 s on 16 vCPUs (AMD EPYC).", "Our DFT code, RPA@r²SCAN dielectric matrix at one q-point with its ground state (20 atoms, 2 k-points, 1,095 empty bands, 150 eV screening cutoff): 17 s on 16 vCPUs (AMD EPYC).", "Our DFT code, DD-RSH-CAM single point (20 atoms, 24 k-points): 59 s on 16 vCPUs (AMD EPYC).", "Our DFT code, DD-RSH-CAM's screened stand-in single point with band energies (20 atoms, 24 k-points, bands at 3 k-points): 43 s on 16 vCPUs (AMD EPYC).", "Our DFT code, r²SCAN single point, 2 runs (20 atoms): 7 s (36 k-points) and 19 s (150 k-points) on 4 vCPUs.", "Our DFT code, HSE06 single point with band energies (20 atoms, 24 k-points, bands at 3 k-points): 1.8 min on 16 vCPUs (Intel Xeon).", "Our DFT code, r²SCAN single point with band energies (20 atoms, 72 k-points, bands at 4 k-points): 21 s on 4 vCPUs (AMD EPYC).", "Our DFT code, r²SCAN DFPT Γ-point phonons, permittivity and Born charges with their ground state (20 atoms, 36 k-points, further k-points of its own for the field's response): 41 s on 16 vCPUs (AMD EPYC).", "pydefect, finite-size charge corrections, 14 runs: 1 to 4 s each on 4 vCPUs (AMD EPYC), summing to 29 s.", "Its runs, timed or not, include those on the perfect crystal, and the semilocal search for the defect's structures."]}}